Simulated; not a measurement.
{"formula": "CdGeAs2", "space_group": "I-42d", "property": "infrared spectrum", "method": {"name": "r²SCAN+rVV10, from the harmonic vibrations at Γ and the Born charges, with the response to a field in r²SCAN", "program": "dft", "known_error": "In our tests of r²SCAN on 200 measured infrared and Raman lines of 41 crystals, half of the frequencies were within 1.6% and nine in ten within 7%, soft ones worst, but no intensity was compared with a measurement."}, "notes": ["By symmetry, the optical modes are A1 + 3B1, seen in Raman spectra alone; 3B2 + 6E, seen in both Raman and infrared spectra; and 2A2, seen in neither.", "The lines are at their harmonic, transverse frequencies. Stability away from Γ wasn't calculated. Only some are described one by one, mostly the strongest. Intensities are areas, averaged over directions and for a mole of the formula as it's written. A relative one has the largest as 100. Brackets give the direction of the field that is absorbed. Only the main shares of the kinetic energy are given. A line with no motion named may still stretch bonds."], "caution": "The crystal's structure or ground state is in some doubt; see the notes after the results.", "structure": {"cell": {"a": 5.956, "c": 11.243}, "sites": [["Cd", "4a", 0, 0, 0], ["Ge", "4b", 0, 0, 0.5], ["As", "8d", 0.2784, 0.25, 0.125]], "relaxed_in": "r²SCAN+rVV10", "starting_structure": "a calculated one from the Materials Project"}, "values": {"infrared_active_lines": 9, "strongest_line_cm-1": null}, "measured": ["The measured highest Raman-active phonon that isn't an LO mode is 274 cm⁻¹, at room temperature, by Raman scattering, on a slice of an ingot (Romcevic et al., Physica B: Condensed Matter, 2024).", "A measured frequency includes anharmonicity, which a harmonic one leaves out, and a mode that the measurement doesn't see can lie higher."], "ground_state": {"method": "r²SCAN+rVV10", "program": "dft", "energy_above_hull_meV_per_atom": 0, "magnetic_order": "none"}, "notes_on_the_results": {"notes": ["In r²SCAN+rVV10 the least direct gap is only 0.16 eV, which is too small for us to rely on the response to a field. The response to a field didn't converge with the k-points. The DFT code puts the error of ε∞ at 23. So the spectrum's numbers are only as calculated, and none but the number of lines counts as a value.", "Of the other modes, the infrared spectrum allows the one at 70 cm⁻¹, and forbids those at 72, 185, 191, 193, 206 and 253 cm⁻¹.", "The Born charges, as means over directions and each element's atoms, are 2.17 for Cd, 2.00 for Ge and −2.09 for As.", "The highest longitudinal wave lies at 277 cm⁻¹.", "The remaining notes are on the crystal's structure and ground state.", "In r²SCAN+rVV10, a gap as narrow as this crystal's is often half the real one, or less."]}, "run_times": {"this_property": ["r²SCAN+rVV10 finite-difference Γ-point phonons with their ground state (8 atoms, 200 k-points): 2.0 min on 16 vCPUs (AMD EPYC).", "r²SCAN DFPT permittivity and Born charges with their ground state (8 atoms, 200 k-points, 800-point k-mesh for the field's response in a reduced basis): 3.2 min on 16 vCPUs (AMD EPYC).", "r²SCAN DFPT permittivity and Born charges with their ground state (8 atoms, 800 k-points, 1,920-point k-mesh for the field's response in a reduced basis): 15 min on 32 vCPUs (Intel Xeon).", "Together these used 9.2 vCPU-hours."]}}